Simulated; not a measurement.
{"formula": "YPtP", "space_group": "P-6m2", "property": "vacancy", "of": {"defect": "P vacancy", "charge": 0}, "method": {"name": "r²SCAN supercell, relaxed in a fixed cell", "program": "dft", "known_error": "In 25 pure metals the vacancy's energy was 0.3 eV from the measured one on average and up to 1.1 eV off; no alloy or metallic compound was checked, and of magnetic compounds only two oxides, whose O vacancies were 0.3 and 0.9 eV too high."}, "notes": ["It is in a supercell of 48 atoms that repeats every 10.6 Å.", "In the compound the chemical potential of P is at most its element's, and wherever it is lower, the vacancy costs less by as much.", "The values leave out spin–orbit coupling."], "caution": "Some of these results are doubtful; see the notes after them.", "structure": {"cell": {"a": 4.101, "c": 3.92}, "sites": [["Y", "1a", 0, 0, 0], ["Pt", "1d", "1/3", "2/3", 0.5], ["P", "1f", "2/3", "1/3", 0.5]], "relaxed_in": "r²SCAN", "starting_structure": "a calculated one from the Materials Project"}, "values": {"formation_energy_with_its_atom_put_in_its_element_eV": 3.39, "the_same_with_no_atom_moved_eV": 3.61, "element_as": "black P (space group Cmce; measured enthalpies usually start from red P or else from white P, which lies higher)", "change_of_net_moment_muB": 0.0}, "ground_state": {"method": "r²SCAN", "program": "dft", "energy_above_hull_meV_per_atom": 0, "magnetic_order": "none"}, "notes_on_the_results": {"notes": ["The energy with no atom moved is rough, since it adds the gain by relaxing as found on the relaxation's coarser k-points.", "Relaxing moves the nearest atoms: 3 Pt by 0.19 Å inwards on average.", "The final run's finer k-points raised the vacancy's energy by 0.10 eV, which is included. A learned potential (PET-OMat) gave DFT its first guess, and found no other low minimum by pushing the atoms around this vacancy."]}, "run_times": {"this_property": ["The learned potential PET-OMat, relaxations of a supercell with a vacancy (47 atoms, 1 defect position): 21 s on 16 vCPUs (Intel Xeon).", "r²SCAN relaxation in a fixed cell, 2 runs (16 k-points, 5 steps): 27 s (47 atoms) and 32 s (48 atoms) on 16 vCPUs (AMD EPYC).", "r²SCAN single point, 3 runs (47 atoms): from 21 s (16 k-points, spin-polarised) to 99 s (192 k-points) on 16 vCPUs (AMD EPYC), summing to 2.6 min.", "r²SCAN single point, 3 runs: from 6 s (3 atoms, 256 k-points) to 40 s (47 atoms, 16 k-points) on 4 vCPUs (AMD EPYC), summing to 61 s.", "Together these used 68 vCPU-minutes.", "Its runs, timed or not, include those on the perfect crystal, but not any shared ones behind its element's energy."]}}